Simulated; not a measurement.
{"formula": "CaCo3Si4O12", "space_group": "P1", "property": "orbital make-up of the electronic states", "method": {"name": "r²SCAN+U (U = 2.3 eV on Co), with Löwdin's projections of the states", "program": "our DFT code", "known_error": "In our tests on eleven compounds of Cr to Ni, VASP's U, which acts on other orbitals than our DFT code's, gave the d states 1 to 9 points more of the valence edge, in one made the lowest empty state another band's, and moved the d states' centre up by up to 0.4 eV and the anion's p down by up to 0.6 in the five where those were compared, while another choice of orbitals often changes a share by 10 to 60% of itself."}, "notes": ["Our DFT code projects the states on free atoms' orbitals, made orthogonal by Löwdin's method, and our own script averages over energy, so counts and shares are approximate.", "A shell's centre is the mean energy of the middle 80% of its filled states, over all its element's atoms, and its marks are the means around their 10% and 90% points. Its count includes its share of the bonds, so a formally empty shell has one too.", "What a shell has below the lowest energy that is counted, as in the 2s bands of N, O and F, is left out, so its count can be short.", "Energies are from the valence-band top, and states are counted down to −12 eV. A shell may have gaps between its marks, so its centre is a mean and needn't be a level. Weight in a distant band can pull a mark far out, and the centre too.", "The U lowers the filled states of the shell that it acts on and raises the empty ones, so these figures depend on its size.", "The shares of the highest filled and the lowest empty state are means over any states that are degenerate with them. Those within 0.3 eV can differ, since a flatter band nearby can outweigh that state.", "The rest of the states lies in shells that aren't named, such as most elements' outer s, or in no orbital, as between the atoms. Most metals' empty p shells aren't projected on, so their neighbours' counts and shares take in part of that weight.", "The empty d shell of Ca is projected on for the shares, and not for the counts.", "The d shell of Ca is wide enough to take in part of the neighbours' states, so its weight in the filled states can be too high.", "The remaining notes are on the crystal's structure and ground state.", "In our tests on oxides, the gap in r²SCAN with a U missed measured ones by 0.5 eV on average, and was about as often too wide as too narrow.", "r²SCAN+U can choose the wrong magnetic order, or give one to a crystal that really has none.", "With a U, an order of the d orbitals can distort a crystal far more than it really does."], "caution": "The crystal's structure or ground state is in some doubt; see the notes after the results.", "values": {"filled_shells": {"Co 3d": {"electrons_per_atom": 7.2, "centre_eV": -2.6, "lower_mark_eV": -5.5, "upper_mark_eV": -0.3}, "Si 3p": {"electrons_per_atom": 0.9, "centre_eV": -5.61, "lower_mark_eV": -8.0, "upper_mark_eV": -2.6}, "O 2p": {"electrons_per_atom": 5.2, "centre_eV": -3.85, "lower_mark_eV": -7.1, "upper_mark_eV": -1.5}}, "shares_within_0.3_eV_of_the_valence_band_top_percent": {"Co 3d": 80, "O 2p": 18, "Si 3p": 1, "the rest": 1}, "shares_within_0.3_eV_of_the_conduction_band_bottom_percent": {"Co 3d": 94, "O 2p": 4, "the rest": 1}, "shares_of_the_highest_filled_state_percent": {"Co 3d": 76, "O 2p": 22, "Si 3p": 1, "the rest": 1}, "shares_of_the_lowest_empty_state_percent": {"Co 3d": 93, "O 2p": 5, "Si 3p": 1, "the rest": 1}}, "structure": {"cell": {"a": 5.25, "b": 6.622, "c": 6.626, "alpha": 84.98, "beta": 77.43, "gamma": 77.66}, "sites": [["Ca", "1a", 0, 0, 0], ["Co", "1a", 0.0003, 0.3896, 0.613], ["Co", "1a", 0.5005, 0.1999, 0.8007], ["Co", "1a", 0.5005, 0.5564, 0.4469], ["Si", "1a", 0.4908, 0.1022, 0.3194], ["Si", "1a", 0.5091, 0.6815, 0.8997], ["Si", "1a", 0.9992, 0.9152, 0.4958], ["Si", "1a", 0.9997, 0.5038, 0.0862], ["O", "1a", 0.098, 0.3284, 0.9168], ["O", "1a", 0.1155, 0.6793, 0.5638], ["O", "1a", 0.2419, 0.6339, 0.0719], ["O", "1a", 0.2473, 0.9815, 0.3193], ["O", "1a", 0.3978, 0.2694, 0.4991], ["O", "1a", 0.4207, 0.9098, 0.8092], ["O", "1a", 0.5802, 0.1924, 0.0907], ["O", "1a", 0.6023, 0.5031, 0.7309], ["O", "1a", 0.753, 0.6807, 0.0194], ["O", "1a", 0.7572, 0.9293, 0.3664], ["O", "1a", 0.8823, 0.4352, 0.3214], ["O", "1a", 0.9028, 0.0836, 0.6718]], "relaxed_in": "r²SCAN+U (U = 2.3 eV on Co)", "starting_structure": "a calculated one from the Materials Project"}, "ground_state": {"method": "r²SCAN+U", "program": "our DFT code", "energy_above_hull_meV_per_atom": 14, "magnetic_order": "antiferromagnetic"}, "notes_on_the_results": {"notes": ["The remaining notes are on the crystal's structure and ground state.", "The crystal's structure is within 0.1 Å of space group C2.", "The crystal's relaxation began in space group C2 with 20 atoms in the primitive cell, and didn't keep that symmetry.", "The electrons with a U may settle in several states, and this is the lowest that a search found in this cell."]}, "run_times": {"this_property": ["Our DFT code, r²SCAN+U single point with density of states, 2 runs (40 atoms, 45 k-points, 462-point k-mesh for the density of states, spin-polarised): 6.5 to 7.8 min each on 16 vCPUs (AMD EPYC).", "Of these, the runs added for the analysis of the shells (methods run: r²SCAN+U) used 1.7 vCPU-hours.", "Of these, the runs added for the analysis of the band edges (methods run: r²SCAN+U) used 2.1 vCPU-hours.", "A calculation may also rest on runs that weren't added for it."]}}